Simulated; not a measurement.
{"material": "amorphous SiO₂/largely crystalline HfO₂ with an oxide layer of 50% Nb and 50% Tm, at 10.9×10¹⁴ cations/cm²", "family": "thinner and thicker dipole layers between amorphous silica and largely crystalline hafnia", "design": {"dopant": "Nb", "codopant": "Tm", "share": 50, "cations": 12}, "added_cations_1e14_per_cm2": {"Nb": 5.44, "Tm": 5.44}, "method": "Learned potentials made this structure. NEP89 quenched the two films, and PET-MAD relaxed them, and then, with every mass set to 25 u, melted the middle of the stack at 5000 K, held it at 3200 K for 4.5 ps, cooled it to 1400 K in 9 ps and then to 100 K, and relaxed it. r²SCAN in our DFT code at 500 eV (PAW, Γ point, dipole correction) then relaxed it for up to 12 steps, towards 0.12 eV/Å. Atoms tagged 0 stayed where the potentials put them, and those tagged 2 moved as one body. The undoped stacks' and crystalline oxides' values were calculated beforehand in our DFT code, with the same PAW files. A threshold shift is the vacuum step of a blank, which is the same stack with a layer of HfO₂, less this stack's. The learned potential is poor for open 4f shells, so it melted Lu in place of Tm, and only the DFT relaxation tells the two apart. There Tm is trivalent, with its 4f electrons held in the core, so their levels are left out of the gap. The blank's layer has as many cations as this one. What HSE06 adds to the blank is taken from a blank with eight. No cell was tested for whether bonds still join the silica to the hafnia.", "check_against_measurements": "At this dose the method failed its check. With La, Al and Y, mean shifts from the blank were 0.37 V off, where predicting no shift gives 0.29, though the three came out in the measured order. From the stack with no layer, which wasn't the check's zero, they were 0.20 V off. The measured values were interpolated or scaled from other doses, and the other elements and quantities are unchecked at this one. No measured shift was compared for Nb. No measured shift was compared for Tm.", "limits": "There is no silicon channel, gate metal or fixed charge, and the layer was put at the interface by hand. The potentials have no explicit long-range electrostatics. PET-MAD's energies favour large dipoles more than r²SCAN's do, so it probably exaggerates differences between layers. The slab's free faces can set its gap. The melt's height is fixed by an assumed volume for each oxide, which the added thickness mostly repeats.", "note": "This is one small glass. Its step scatters from glass to glass by 0.6 to 1.2 V, depending on the layer, so only the mean of many is a prediction. A state's shares are as our DFT code divides it among the atoms, and another division would give other shares.", "caution": "Some of these results are doubtful; see the notes after them.", "zero_of_the_shifts": "The blank only adds HfO₂ to HfO₂, which should shift nothing, yet its vacuum step lies 0.41 ± 0.05 V from that of the stack with no layer, for an unknown cause. So the zero of these shifts is unsure by about that much, and those from the blank were mostly more negative than the measured ones. This layer's mean shift is negative from the blank and positive from the stack with no layer, so the calculation doesn't show which way it moves a threshold.", "threshold_shift_of_all_cells_V": {"mean": -0.107, "standard_error": 0.078, "cells": 128, "mean_from_the_stack_with_no_layer": 0.303}, "r2SCAN": {"vacuum_step_hafnia_less_silica_eV": -2.487, "slab_gap_eV": 2.329, "highest_filled_state_shares": {"O": 0.95, "Si": 0.02, "Hf": 0.0, "Tm": 0.03, "Nb": 0.0}, "lowest_empty_state_shares": {"O": 0.31, "Si": 0.0, "Hf": 0.03, "Tm": 0.02, "Nb": 0.64}, "threshold_shift_V": 0.678, "largest_force_left_eV_per_angstrom": 0.071, "dopants": {"Nb": {"effective_coordination_number": 4.34, "oxygen_bond_angstrom": 1.894, "share_of_its_oxygens_on_Si": 0.17, "share_of_its_oxygens_on_Hf": 0.38}, "Tm": {"effective_coordination_number": 4.9, "oxygen_bond_angstrom": 2.188, "share_of_its_oxygens_on_Si": 0.32, "share_of_its_oxygens_on_Hf": 0.36}}, "Si_O_Si_bridges": 43, "oxygens_on_one_Si": 10, "O_O_bonds": 0}, "structure_from_the_learned_potentials": {"cell_angstrom": [10.5, 10.5, 31.0], "elements": "O Si Si Si O O O Si O O O Si Si O Si O Si Si Si O Si O O Si O O O Si Si O O O O O Si O O Si O O Si O O O O Si O O Si O O O O Si O Si O O O Si Si O O Si O O O O O O O O Hf O O Hf O O O O Hf O O Hf Hf O Hf O O O Hf O Hf O O O O O Hf O Hf O O O Hf O O Hf O O Hf Hf O O Hf O O O O Hf Hf O O O O Hf O Hf O O Hf O O O Hf O O O Hf O Hf O O Hf Tm O Nb Nb O Tm Tm O O O O O O Tm O Nb O O Tm O O Tm O O O O O Nb Nb O O O O Nb O O", "tags": "111000111110010001101110010110011100010110000011001010110000011100100001212122111212211222111112212121112212111121222211221111222212112222221121111111111111111111111111111111111111", "positions_angstrom": [[3.311, 5.285, 12.039], [4.176, 4.085, 11.406], [6.713, 6.962, 9.227], [1.159, 3.825, 6.033], [6.919, 7.622, 6.049], [6.469, 1.469, 6.27], [10.318, 4.099, 9.951], [10.057, 4.072, 11.554], [6.112, 10.453, 13.517], [7.314, 0.55, 11.198], [4.474, 9.925, 11.457], [8.874, 3.632, 6.359], [10.361, 4.846, 8.534], [3.653, 2.698, 12.068], [3.841, 4.795, 5.837], [1.033, 4.197, 7.62], [7.846, 0.888, 6.948], [6.864, 1.267, 9.821], [3.92, 0.078, 10.117], [4.77, 3.497, 5.438], [7.204, 4.274, 10.622], [10.325, 0.317, 10.734], [2.152, 3.891, 13.911], [8.081, 8.376, 6.933], [1.217, 0.791, 8.27], [8.449, 4.466, 11.719], [1.856, 8.238, 7.451], [2.016, 5.299, 13.064], [0.837, 10.362, 9.538], [8.982, 2.022, 6.652], [10.392, 9.069, 8.903], [7.994, 8.205, 12.769], [6.363, 7.427, 10.733], [6.745, 5.956, 13.159], [2.26, 1.358, 7.167], [3.602, 4.779, 7.436], [3.718, 9.927, 8.66], [7.245, 0.879, 12.8], [2.317, 4.683, 5.245], [7.343, 2.825, 9.934], [2.85, 2.467, 13.489], [7.567, 8.204, 8.492], [1.594, 2.268, 6.018], [10.159, 4.002, 5.407], [4.715, 6.122, 5.515], [6.066, 3.047, 6.321], [5.787, 4.282, 11.424], [5.207, 1.122, 9.749], [0.318, 7.854, 7.926], [0.245, 6.421, 8.7], [2.25, 0.045, 10.438], [8.157, 9.908, 6.392], [3.567, 9.658, 13.968], [4.162, 3.597, 8.379], [9.563, 0.129, 20.008], [6.666, 7.364, 12.401], [7.372, 3.883, 5.797], [3.384, 2.216, 7.98], [7.768, 0.681, 8.533], [3.17, 9.232, 7.284], [5.41, 7.195, 6.525], [3.826, 4.019, 9.847], [7.362, 5.479, 9.547], [4.818, 9.552, 13.009], [5.585, 6.609, 8.04], [2.811, 0.039, 6.391], [0.386, 9.476, 13.406], [9.612, 7.793, 6.806], [8.996, 4.578, 7.681], [4.389, 8.449, 6.593], [5.712, 3.369, 7.893], [7.038, 2.402, 13.158], [4.178, 0.06, 25.327], [3.231, 6.476, 17.387], [5.651, 0.061, 23.942], [3.156, 0.161, 21.583], [2.886, 8.818, 25.699], [8.171, 7.059, 23.747], [6.746, 0.011, 20.212], [7.004, 8.819, 22.144], [0.397, 1.724, 20.44], [8.174, 3.56, 23.748], [9.547, 5.392, 21.601], [4.179, 3.561, 25.329], [6.763, 5.313, 24.233], [4.777, 0.351, 16.8], [8.607, 3.613, 21.505], [5.646, 7.062, 23.939], [0.08, 1.81, 25.75], [0.079, 8.812, 25.752], [1.444, 7.476, 17.624], [6.965, 5.278, 22.042], [5.66, 1.888, 20.325], [7.019, 1.849, 21.978], [1.99, 3.066, 19.938], [2.925, 0.062, 23.741], [5.326, 8.809, 25.755], [1.69, 8.831, 22.074], [9.431, 3.56, 25.33], [1.74, 7.472, 19.807], [1.512, 5.315, 24.228], [1.729, 1.772, 22.097], [0.327, 7.491, 15.872], [4.202, 8.93, 21.676], [1.516, 1.813, 24.226], [0.395, 7.064, 23.937], [4.295, 1.798, 21.912], [6.766, 1.811, 24.235], [2.836, 2.536, 17.318], [9.379, 4.786, 14.842], [5.788, 8.67, 20.486], [8.386, 6.935, 21.734], [5.651, 3.562, 23.942], [4.6, 6.718, 20.622], [1.515, 8.813, 24.225], [0.4, 0.062, 23.936], [0.077, 5.312, 25.752], [5.324, 5.312, 25.755], [2.214, 5.322, 22.003], [3.01, 3.459, 21.605], [9.428, 7.061, 25.329], [8.177, 0.055, 23.749], [4.196, 0.516, 19.762], [0.625, 5.538, 17.495], [7.259, 3.629, 19.941], [8.229, 0.112, 21.622], [2.923, 3.563, 23.745], [9.433, 0.059, 25.328], [8.137, 5.313, 25.703], [8.14, 1.813, 25.704], [0.445, 8.98, 20.345], [2.883, 5.317, 25.698], [4.671, 3.86, 20.544], [9.967, 10.261, 15.982], [6.764, 8.811, 24.232], [2.919, 7.07, 23.743], [0.398, 3.563, 23.937], [2.887, 1.814, 25.698], [4.176, 7.063, 25.328], [5.327, 1.811, 25.755], [2.884, 7.17, 21.546], [10.399, 8.802, 18.372], [8.137, 8.81, 25.705], [5.997, 5.336, 20.167], [7.47, 4.244, 13.945], [5.898, 5.373, 18.12], [9.512, 5.948, 16.224], [0.03, 0.708, 12.557], [5.313, 8.032, 12.985], [9.048, 8.823, 14.401], [4.688, 2.635, 16.266], [5.492, 7.863, 15.942], [8.747, 0.412, 13.402], [10.12, 2.594, 12.193], [3.883, 1.96, 14.555], [0.574, 1.278, 18.153], [7.646, 9.814, 17.301], [1.961, 8.602, 14.61], [8.279, 7.222, 15.793], [9.558, 0.064, 17.661], [4.729, 4.81, 15.607], [1.657, 1.357, 13.246], [1.116, 3.518, 18.072], [2.32, 9.128, 16.88], [9.46, 8.647, 21.6], [2.814, 0.491, 17.997], [0.592, 5.109, 12.227], [5.823, 2.417, 18.297], [9.527, 1.79, 21.939], [9.896, 3.297, 19.847], [1.732, 0.027, 20.08], [5.86, 9.388, 17.019], [7.493, 3.285, 17.749], [2.05, 6.647, 13.892], [8.582, 4.858, 17.575], [6.883, 3.334, 16.007], [7.17, 7.126, 20.12], [4.899, 6.183, 16.728], [8.59, 1.81, 17.684], [5.232, 8.591, 18.533]]}, "structure_after_r2SCAN": {"cell_angstrom": [10.5, 10.5, 31.0], "elements": "O Si Si Si O O O Si O O O Si Si O Si O Si Si Si O Si O O Si O O O Si Si O O O O O Si O O Si O O Si O O O O Si O O Si O O O O Si O Si O O O Si Si O O Si O O O O O O O O Hf O O Hf O O O O Hf O O Hf Hf O Hf O O O Hf O Hf O O O O O Hf O Hf O O O Hf O O Hf O O Hf Hf O O Hf O O O O Hf Hf O O O O Hf O Hf O O Hf O O O Hf O O O Hf O Hf O O Hf Tm O Nb Nb O Tm Tm O O O O O O Tm O Nb O O Tm O O Tm O O O O O Nb Nb O O O O Nb O O", "tags": "111000111110010001101110010110011100010110000011001010110000011100100001212122111212211222111112212121112212111121222211221111222212112222221121111111111111111111111111111111111111", "positions_angstrom": [[3.278, 5.345, 12.037], [4.133, 4.145, 11.379], [6.699, 6.976, 9.208], [1.159, 3.825, 6.033], [6.919, 7.622, 6.049], [6.469, 1.469, 6.27], [10.301, 4.104, 9.952], [10.019, 4.148, 11.542], [6.107, 10.474, 13.562], [7.246, 0.559, 11.18], [4.456, 10.058, 11.478], [8.874, 3.632, 6.359], [10.361, 4.846, 8.534], [3.549, 2.753, 11.976], [3.841, 4.795, 5.837], [1.033, 4.197, 7.62], [7.846, 0.888, 6.948], [6.838, 1.285, 9.79], [3.898, 0.117, 10.097], [4.77, 3.497, 5.438], [7.166, 4.291, 10.605], [10.288, 0.419, 10.668], [2.05, 3.932, 13.84], [8.081, 8.376, 6.933], [1.217, 0.791, 8.27], [8.407, 4.511, 11.708], [1.856, 8.238, 7.451], [1.96, 5.365, 13.032], [0.817, 10.369, 9.523], [8.982, 2.022, 6.652], [10.392, 9.069, 8.903], [7.929, 8.286, 12.697], [6.293, 7.472, 10.685], [6.662, 6.041, 13.085], [2.26, 1.358, 7.167], [3.602, 4.779, 7.436], [3.718, 9.927, 8.66], [7.18, 0.931, 12.764], [2.317, 4.683, 5.245], [7.326, 2.838, 9.936], [2.774, 2.521, 13.403], [7.567, 8.204, 8.492], [1.594, 2.268, 6.018], [10.159, 4.002, 5.407], [4.715, 6.122, 5.515], [6.066, 3.047, 6.321], [5.752, 4.302, 11.423], [5.183, 1.161, 9.708], [0.318, 7.854, 7.926], [0.245, 6.421, 8.7], [2.226, 0.038, 10.432], [8.157, 9.908, 6.392], [3.548, 9.75, 13.98], [4.162, 3.597, 8.379], [9.183, 0.466, 19.848], [6.603, 7.447, 12.334], [7.372, 3.883, 5.797], [3.384, 2.216, 7.98], [7.768, 0.681, 8.533], [3.17, 9.232, 7.284], [5.41, 7.195, 6.525], [3.814, 4.093, 9.82], [7.348, 5.502, 9.55], [4.782, 9.623, 13.003], [5.585, 6.609, 8.04], [2.811, 0.039, 6.391], [0.278, 9.559, 13.315], [9.612, 7.793, 6.806], [8.996, 4.578, 7.681], [4.389, 8.449, 6.593], [5.712, 3.369, 7.893], [6.935, 2.444, 13.108], [3.779, 0.425, 25.149], [2.908, 6.838, 17.299], [5.252, 0.426, 23.764], [2.758, 0.515, 21.414], [2.487, 9.182, 25.521], [7.772, 7.424, 23.57], [6.378, 0.378, 20.039], [6.593, 9.177, 21.96], [-0.004, 2.077, 20.267], [7.775, 3.925, 23.571], [9.145, 5.756, 21.454], [3.779, 3.925, 25.152], [6.364, 5.678, 24.055], [4.43, 0.681, 16.71], [8.223, 3.97, 21.349], [5.247, 7.426, 23.762], [-0.32, 2.175, 25.572], [-0.32, 9.176, 25.574], [1.109, 7.809, 17.509], [6.56, 5.656, 21.881], [5.261, 2.237, 20.173], [6.618, 2.21, 21.818], [1.604, 3.406, 19.753], [2.526, 0.426, 23.563], [4.927, 9.174, 25.577], [1.294, 9.19, 21.909], [9.031, 3.925, 25.152], [1.364, 7.832, 19.655], [1.113, 5.68, 24.05], [1.323, 2.136, 21.923], [0.037, 7.771, 15.699], [3.808, 9.289, 21.485], [1.117, 2.177, 24.048], [-0.005, 7.428, 23.759], [3.886, 2.159, 21.746], [6.367, 2.175, 24.057], [2.464, 2.825, 17.147], [9.227, 4.937, 14.83], [5.392, 9.037, 20.271], [7.98, 7.298, 21.558], [5.251, 3.926, 23.765], [4.201, 7.091, 20.41], [1.116, 9.178, 24.047], [0.0, 0.427, 23.758], [-0.322, 5.677, 25.574], [4.925, 5.677, 25.578], [1.83, 5.687, 21.831], [2.605, 3.824, 21.415], [9.029, 7.426, 25.151], [7.777, 0.419, 23.571], [3.823, 0.833, 19.614], [0.316, 5.892, 17.412], [6.875, 3.996, 19.8], [7.837, 0.461, 21.444], [2.524, 3.928, 23.567], [9.034, 0.423, 25.151], [7.738, 5.678, 25.525], [7.74, 2.178, 25.526], [0.055, 9.334, 20.184], [2.484, 5.682, 25.521], [4.278, 4.23, 20.397], [9.753, 10.639, 15.847], [6.365, 9.176, 24.055], [2.52, 7.435, 23.565], [-0.001, 3.928, 23.759], [2.488, 2.178, 25.52], [3.776, 7.427, 25.15], [4.928, 2.175, 25.577], [2.505, 7.533, 21.365], [10.032, 9.137, 18.208], [7.738, 9.175, 25.528], [5.604, 5.699, 19.997], [7.359, 4.323, 13.853], [5.582, 5.672, 17.961], [9.235, 6.199, 16.128], [-0.028, 0.796, 12.49], [5.245, 8.101, 12.922], [8.909, 8.985, 14.355], [4.36, 3.001, 16.186], [5.147, 8.138, 15.749], [8.694, 0.524, 13.341], [10.099, 2.684, 12.211], [3.865, 2.101, 14.451], [0.196, 1.62, 18.018], [7.349, 10.142, 16.984], [1.856, 8.708, 14.496], [7.976, 7.43, 15.687], [9.198, 0.396, 17.48], [4.285, 5.138, 15.5], [1.617, 1.372, 13.219], [0.748, 3.815, 17.862], [2.011, 9.416, 16.735], [9.066, 8.999, 21.44], [2.446, 0.788, 17.834], [0.535, 5.217, 12.191], [5.462, 2.771, 18.176], [9.129, 2.133, 21.777], [9.497, 3.655, 19.705], [1.346, 0.369, 19.915], [5.54, 9.735, 16.715], [7.166, 3.64, 17.654], [1.978, 6.703, 13.886], [8.305, 5.16, 17.516], [6.549, 3.703, 15.909], [6.773, 7.485, 19.944], [4.556, 6.51, 16.59], [8.221, 2.137, 17.547], [5.008, 8.954, 18.285]]}, "notes_on_the_results": {"known_limit": "Where our DFT code holds a lanthanide's 4f shell in the core, it uses pslibrary's PAW files with an added f projector. That projector was set by agreement with VASP, so a repeat in VASP isn't wholly independent. "}, "run_times": ["melt and quench of 2 cells with the learned potential PET-MAD, 64 runs (180 atoms): 2,581 to 5,042 s each on 4 vCPUs (AMD EPYC, Intel Xeon).", "r²SCAN relaxation in our DFT code, 128 runs (180 atoms): 157 to 736 s each on 16 vCPUs (AMD EPYC, Intel Xeon).", "HSE06 single point in our DFT code, 4 runs (180 atoms): 952 to 1,019 s each on 16 vCPUs (AMD EPYC)."]}